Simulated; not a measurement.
{"formula": "Sr2Y3Sn4", "space_group": "P2_1/c", "property": "Mössbauer parameters", "of": {"nucleus": "119Sn"}, "method": {"name": "r²SCAN", "program": "dft", "known_error": "In our tests its isomer shifts missed 27 measured ones by 0.12 mm/s on average, and its splittings were typically a quarter off, and too large for tin(II)."}, "notes": ["The parameters are for atoms at rest. Velocities are for the γ ray of 23.87 keV. The splitting has the sign of eQVzz, for the excited level's tabulated quadrupole moment Q of −132 mb (Stone, IAEA, INDC(NDS)-0833, 2021). A site's number counts its element's sites in the structure's order.", "The hyperfine field rests on the calculated magnetic order, leaves out its orbital and dipolar parts, and isn't given as a value. At Sb in Pd₂MnSb it was 15% too large (Phys. Rev. C 13, OSTI 7362589).", "The isomer shift is against CaSnO₃ or SnO₂, from the density at the nucleus by a straight line that is fitted to the measured shifts of 27 sites. How well it ranks similar crystals hasn't been tested.", "Spin–orbit coupling is left out, which can move the gradients at and beside Sn. In our tests it moved some heavy elements' by next to nothing, and Bi's in Bi₂Se₃ by over half.", "The gradients are those of the magnetic state, whose order, uneven filling of the orbitals or slight distortion can give a site a gradient or an asymmetry that the structure's symmetry forbids."], "caution": "The crystal's structure or ground state is in some doubt; see the notes after the results.", "structure": {"cell": {"a": 8.405, "b": 8.548, "c": 8.118, "beta": 107.39}, "sites": [["Sr", "4e", 0.3087, 0.1781, 0.4334], ["Y", "2a", 0, 0, 0], ["Y", "4e", 0.2527, 0.6689, 0.2468], ["Sn", "4e", -0.0007, 0.1267, 0.6329], ["Sn", "4e", 0.4142, 0.5381, 0.6326]], "relaxed_in": "r²SCAN", "starting_structure": "a guess, made by putting other elements into another crystal's structure, and relaxing or resizing it with learned potentials"}, "values": {"sites": {"Sn1": {"isomer_shift_mm_per_s": 1.85, "quadrupole_splitting_mm_per_s": -1.47, "Vzz_1e21_V_per_m2": 17.2, "asymmetry": 0.47, "Vzz_axis": "towards a neighbouring Sn", "contact_hyperfine_field_T": null}, "Sn2": {"isomer_shift_mm_per_s": 1.87, "quadrupole_splitting_mm_per_s": -1.73, "Vzz_1e21_V_per_m2": 20.6, "asymmetry": 0.28, "Vzz_axis": "towards a neighbouring Sn", "contact_hyperfine_field_T": null}}, "mean_isomer_shift_mm_per_s": 1.86}, "ground_state": {"method": "r²SCAN", "program": "dft", "energy_above_hull_meV_per_atom": 0, "magnetic_order": "ferromagnetic", "kind_of_order_is_decided_in_this_method": false}, "notes_on_the_results": {"notes": ["At Sn1 the calculation gives a contact hyperfine field of −0.3 T, counted as positive along the crystal's net spin moment.", "At Sn2 the calculation gives a contact hyperfine field of −1.5 T, counted as positive along the crystal's net spin moment.", "By Löwdin's projections, Sn1's valence shell holds 1.34 s and 3.21 p electrons, of which the p orbital along the axis of Vzz holds 0.90 electrons, and the two across it 1.16 each on average; Sn2's valence shell holds 1.35 s and 3.22 p electrons, of which the p orbital along the axis of Vzz holds 0.87 electrons, and the two across it 1.18 each on average. These counts move charge from anions to cations, so they compare only between sites with like neighbours, and to about 0.03 electron. In our tests such counts followed large changes of a gradient, but not always those of about 10%. In a few test crystals an s electron was worth about +3.6 mm/s of shift, and a p electron −0.4.", "The remaining notes are on the crystal's structure and ground state.", "The magnetic order is undecided, since the lowest states are too close to rank with confidence. DFT often gives a metal weak moments that the real one lacks, so this one's may not be real."]}, "run_times": {"this_property": ["r²SCAN single point with electric field gradients, 2 runs (18 atoms, spin-polarised): 2.1 min (352 k-points) and 2.1 min (150 k-points) on 16 vCPUs.", "r²SCAN single point (18 atoms, 180 k-points, spin-polarised): 3.2 min on 16 vCPUs (Intel Xeon).", "Together these used 2.0 vCPU-hours."]}}